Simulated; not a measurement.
{"formula": "MgTiPd2Sb2", "space_group": "I-42d", "property": "band gap", "method": {"name": "HSE06, without phonons or spin–orbit coupling, but for the values that name the coupling", "program": "dft", "known_error": "In our tests on nine compounds of Pd, Pt or Ir without moments, none an oxide, fluoride or chloride, HSE06 missed the measured gap by 0.3 eV on average, either way."}, "notes": ["HSE06's band edges were sought on its k-mesh, at points where the ground state's bands lie at or near their edges, and where its own levels pointed to a narrower gap. So a place that symmetry doesn't fix is usually taken from those bands, and is only rough.", "The change that spin–orbit coupling makes to the gap is from HSE06 made self-consistent with it.", "Coordinates of k are in the reciprocal axes of the conventional cell."], "values": {"band_gap_eV": 0.65, "gap_type": "indirect, but nearly direct", "valence_top_at": "Γ", "conduction_bottom_at": "near k = (0, 0, 0.67)", "least_direct_gap_eV": 0.67, "least_direct_gap_at": "Γ", "band_gap_with_spin_orbit_eV": 0.64, "least_direct_gap_with_spin_orbit_eV": 0.67}, "structure": {"cell": {"a": 6.217, "c": 12.524}, "sites": [["Mg", "4a", 0, 0, 0], ["Ti", "4b", 0, 0, 0.5], ["Pd", "8d", 0.267, 0.25, 0.125], ["Sb", "8c", 0, 0, 0.2459]], "relaxed_in": "r²SCAN", "starting_structure": "a calculated one from the Open Quantum Materials Database"}, "ground_state": {"method": "r²SCAN", "program": "dft", "energy_above_hull_meV_per_atom": 0, "band_gap_eV": 0.49, "band_gap_with_spin_orbit_eV": 0.48, "magnetic_order": "none"}, "run_times": {"this_property": ["HSE06 single point with band energies, 2 runs (12 atoms): 15 s (16 k-points, bands at 2 k-points) and 38 s (75 k-points, bands at 5 k-points) on 16 vCPUs (AMD EPYC).", "HSE06+SOC single point with band energies (12 atoms, 16 k-points, bands at 2 k-points): 1.9 min on 16 vCPUs (AMD EPYC).", "Together these used 45 vCPU-minutes."]}}